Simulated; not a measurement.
{"conductor": "Cu (fcc)", "grain_boundary": "asymmetric 52.2° boundary (3 -4 0)/(2 -11 10) (Σ75)", "guest": "S", "series": ["One S atom in each repeat of the asymmetric 52.2° boundary (3 -4 0)/(2 -11 10) (Σ75) of Cu (fcc)"], "method_of_the_energies": "Plane-wave PAW DFT in our DFT code, at 0 K, without vibrations or spin–orbit coupling. The periodic cell has 251 atoms, and two boundaries about 15 Å apart, which an inversion makes alike. r²SCAN relaxed its atoms (to 0.015 eV/Å, on a coarser mesh, and without the program's test for saddles) and its third vector. The energies are single points on a mesh of 20 k-points in the whole zone, in a single layer along the normal, with a Gaussian smearing of 0.15 eV extrapolated to none, and with the search for lower electronic states on. Those in PBEsol and RPBE are on r²SCAN's structures, scaled evenly to each method's own bulk volume. The plane waves fade out smoothly around 540 eV in r²SCAN, 510 eV in PBEsol and 510 eV in RPBE. The segregation energy is the cost of moving the guest to the boundary from the perfect crystal, so a negative one favours the boundary. In the perfect crystal the guest has the lowest of 3 forms that r²SCAN relaxed, in holes that a learned potential proposed or in an atom's place. That cell is fixed, and has 144 sites and 78 k-points. Any of the host's atoms that are gained or lost count at the bulk's energy. The clean boundary has the same cutoffs and k-points.", "method_of_the_resistance": "Landauer transmission at zero bias between two semi-infinite perfect crystals, from plane-wave PAW DFT in our DFT code, in r²SCAN, PBEsol and LAK (the meta-GGA of Lebeda, Aschebrock and Kümmel), all on one structure. The junction's potential comes from a slab of 379 atoms, with about 15 Å or more of each crystal, k-points that span 38 Å or more, a Gaussian smearing of 0.1 eV and no search for lower electronic states. Each crystal's potential comes from a bulk run of its own. The plane waves fade out smoothly around 540 eV in r²SCAN, 510 eV in PBEsol and 570 eV in LAK. The conductance per area, G, is averaged over the electrons' energies at 300 K, with the atoms at rest, and is summed over 62 inequivalent k-points in r²SCAN, on a fixed mesh of 12×10. With G₁ and G₂ the perfect crystals' ballistic conductances, the specific resistance is 1/G − (1/G₁ + 1/G₂)/2, a formula that takes the arriving electrons' directions to be randomised. 1 fΩ m² is 10⁻¹⁵ Ω m². The junction is one boundary of the periodic cell, cut midway to the next on each side, and not relaxed again. The program's second, refined self-consistent run was left out.", "structure_found_by": "The clean boundary is the lowest that r²SCAN relaxed after a search on learned potentials. The learned potential PET-MAD relaxed one S atom in each of 176 of the boundary's holes, which gave 62 unlike sites that lie within 4 Å of its plane and beside a disturbed atom. This series takes that potential's three lowest, and others spread evenly over its ranks. This one was number 45 from the lowest, and r²SCAN relaxed it, with no annealing. The guests repeat with the cell.", "tests": "For three lone O and C atoms at such boundaries in Ru and Cu, finer meshes at the boundary changed the segregation energy by at most 0.025 eV (2.5%). A finer sum over k-points, with 15 Å of each crystal in place of 11, changed the added resistance by at most 3% of itself. Thicker grains weren't tested with a guest. Without one, grains about 1.7 times as thick changed the resistance by 7% in MoSi2, by 4% in Cu and by under 2% in seven other conductors. On 15 ordered grain boundaries in 11 conductors, 25 Å of each crystal in the slab changed the resistance by at most 0.5%. As a second code, SIESTA with TBtrans repeated 21 of our smaller general boundaries and faults in PBEsol, on the same structures and by the same formula. Of those, 9 had guests, and all were drawn at random. Our DFT code's whole resistance differed from SIESTA's by a median 0.9%, and by at most 19%.", "lab_check": "We found no usable measurement of what a known amount of an impurity adds to a boundary's resistance. On elemental metals' clean boundaries this method missed its lab check, as in earlier studies, since real polycrystals resisted up to several times as much. These energies haven't been compared with measurements.", "geometry": {"chosen": "At random, from the boundaries with unlike planes on the two sides that fit a small periodic cell, are turned by over 15° and lie over 10° from a symmetric one, leaving out those near Σ3 to Σ11. It stands for a general boundary, but isn't a draw from a real film's.", "lower grain": {"plane": "(3 -4 0)", "along_x": "[4 3 1]"}, "upper grain": {"plane": "(2 -11 10)", "along_x": "[5 0 -1]"}, "disorientation_deg": 52.2, "that_smallest_equivalent_rotation's_axis_from_the_boundary's_normal_deg": 90, "sigma": 75, "largest_strain_of_either_grain_in_the_plane_percent": 0.0, "r²SCAN_lattice_constants_A": [3.576, 3.576, 3.576]}, "doubts": ["Some of these results are doubtful; see the notes after them."], "guests_per_nm2": 1.04, "segregation_energy_eV": {"r²SCAN": -0.26, "PBEsol": -0.22, "RPBE": -0.21}, "resistance": {"r²SCAN": {"specific_resistance_fOhm_m2": 0.306, "conductance_per_fOhm_m2": 0.8607, "perfect_crystal's_ballistic_conductance_per_fOhm_m2": 1.17, "percent_of_channels_reflected": 26.3, "percent_that_must_reflect_for_want_of_a_channel_at_the_same_wavevector_of_this_cell": 3.0, "change_in_the_resistance_on_every_other_k_point_percent": -0.6}, "PBEsol": {"specific_resistance_fOhm_m2": 0.301, "conductance_per_fOhm_m2": 0.8644, "perfect_crystal's_ballistic_conductance_per_fOhm_m2": 1.17, "percent_of_channels_reflected": 26.1, "percent_that_must_reflect_for_want_of_a_channel_at_the_same_wavevector_of_this_cell": 3.0, "change_in_the_resistance_on_every_other_k_point_percent": -0.5}, "LAK": {"specific_resistance_fOhm_m2": 0.314, "conductance_per_fOhm_m2": 0.8534, "perfect_crystal's_ballistic_conductance_per_fOhm_m2": 1.17, "percent_of_channels_reflected": 26.8, "percent_that_must_reflect_for_want_of_a_channel_at_the_same_wavevector_of_this_cell": 3.0, "change_in_the_resistance_on_every_other_k_point_percent": -0.7}}, "its_range_across_methods_as_percent_of_their_mean": 4.2, "resistivity_that_one_such_boundary_across_a_line_every_10_nm_would_add_uOhm_cm": {"r²SCAN": 3.06, "PBEsol": 3.01, "LAK": 3.14}, "the_clean_boundary": {"r²SCAN_energy_J_m2": 0.93, "specific_resistance_fOhm_m2": {"r²SCAN": 0.196, "PBEsol": 0.195, "LAK": 0.202}}, "added_resistance": {"fOhm_m2": {"r²SCAN": 0.11, "PBEsol": 0.106, "LAK": 0.112}, "as_percent_of_the_clean": {"r²SCAN": 56.1, "PBEsol": 54.4, "LAK": 55.7}, "agreement": "Every method has the resistance rise.", "fOhm_m2_on_every_other_k_point": {"r²SCAN": 0.105, "PBEsol": 0.102, "LAK": 0.109}}, "the_boundary": {"about": "In r²SCAN, against the perfect crystal with as many atoms. An atom is disturbed if its dozen or so nearest neighbours lie, as a root mean square, over 0.25 Å from their places on either side. Those counts, the distances and the holes are of the host's atoms alone. A guest's neighbours reach to 1.25 times its shortest bond to another element, allowing for the atoms' sizes.", "guests": [{"height_over_the_boundary's_plane_A": -1.3, "neighbours_A": [["Cu", 2.3], ["Cu", 2.34], ["Cu", 2.38], ["Cu", 2.41], ["Cu", 2.42], ["Cu", 2.44], ["Cu", 2.54], ["Cu", 2.59], ["Cu", 2.62], ["Cu", 2.81]], "Voronoi_volume_A3": 11.5, "Bader_charge_e": -0.78}], "the_guest_in_the_bulk": {"sort": "in an atom's place", "neighbours_A": [["Cu", 2.55], ["Cu", 2.56], ["Cu", 2.56], ["Cu", 2.56], ["Cu", 2.56], ["Cu", 2.56], ["Cu", 2.56], ["Cu", 2.57], ["Cu", 2.57], ["Cu", 2.57], ["Cu", 2.57], ["Cu", 2.57]], "Voronoi_volume_A3": 11.9, "Bader_charge_e": -0.75}, "farthest_that_a_host_atom_moved_A": 2.42, "with_the_guests": {"repeat's_area_A2": 95.9, "excess_volume_A3_per_A2": 0.4, "disturbed_atoms_per_nm2": 43.8, "thickness_of_their_layer_A": 7.9, "change_in_pairs_within_3.05_A_per_nm2": {"Cu–Cu": -15.6}, "shortest_distances_A": {"Cu–Cu": {"here": 2.27, "in_the_bulk": 2.53}}, "roomiest_hole's_distance_to_its_atoms_A": {"here": 2.33, "in_the_bulk": 1.79}}, "clean": {"repeat's_area_A2": 95.9, "excess_volume_A3_per_A2": 0.21, "disturbed_atoms_per_nm2": 38.6, "thickness_of_their_layer_A": 5.9, "change_in_pairs_within_3.05_A_per_nm2": {"Cu–Cu": -10.4}, "shortest_distances_A": {"Cu–Cu": {"here": 2.29, "in_the_bulk": 2.53}}, "roomiest_hole's_distance_to_its_atoms_A": {"here": 2.0, "in_the_bulk": 1.79}}}, "structure": {"repeat_in_the_plane_A": [[9.1162, 0.0, 0.0], [2.1037, 10.5187, 0.0]], "lower_crystal": {"fills_the_heights_below_A": -0.179, "vectors_A": [[0.7012, 3.5062, 0.0], [-8.415, 3.5062, 0.0], [-2.4544, 0.4909, 0.3576]], "atoms_A": [["Cu", 9.817, 3.506, 0.0]]}, "atoms_between_A": [["Cu", 1.418, 7.022, -0.006], ["Cu", 0.0, 0.0, 0.0], ["Cu", 9.802, 3.496, 0.006], ["Cu", 8.09, 7.528, 0.353], ["Cu", 6.667, 0.474, 0.389], ["Cu", 7.36, 3.974, 0.393], ["Cu", 4.891, 4.479, 0.668], ["Cu", 4.189, 0.964, 0.699], ["Cu", 5.622, 8.025, 0.712], ["Cu", 3.164, 8.51, 1.037], ["Cu", 2.46, 4.986, 1.047], ["Cu", 1.718, 1.455, 1.09], ["Cu", 9.83, 8.985, 1.446], ["Cu", 9.137, 5.475, 1.464], ["Cu", 8.404, 1.935, 1.495], ["Cu", 6.671, 5.984, 1.751], ["Cu", 5.946, 2.408, 1.776], ["Cu", 7.363, 9.473, 1.815], ["Cu", 4.225, 6.492, 2.112], ["Cu", 3.468, 2.903, 2.129], ["Cu", 4.883, 9.97, 2.129], ["Cu", 1.037, 3.433, 2.496], ["Cu", 1.806, 6.98, 2.509], ["Cu", 2.411, 10.427, 2.558], ["Cu", 8.423, 7.459, 2.809], ["Cu", 7.733, 3.904, 2.899], ["Cu", 6.987, 0.383, 2.948], ["Cu", 5.239, 4.405, 3.04], ["Cu", 4.508, 0.87, 3.197], ["Cu", 5.938, 7.99, 3.233], ["Cu", 2.837, 4.939, 3.518], ["Cu", 3.499, 8.466, 3.568], ["Cu", 2.005, 1.313, 3.638], ["Cu", 9.583, 5.477, 3.987], ["Cu", 10.157, 8.896, 4.002], ["Cu", 8.698, 1.836, 4.065], ["Cu", 6.945, 5.857, 4.17], ["Cu", 6.271, 2.353, 4.259], ["Cu", 7.688, 9.418, 4.43], ["Cu", 3.687, 2.797, 4.608], ["Cu", 4.57, 6.463, 4.625], ["Cu", 5.151, 9.9, 4.718], ["Cu", 1.359, 3.334, 4.882], ["S", 8.5, 7.258, 5.207], ["Cu", 2.645, 10.287, 5.226], ["Cu", 5.341, 4.269, 5.346], ["Cu", 8.203, 3.993, 5.41], ["Cu", 2.573, 7.497, 5.58], ["Cu", 4.74, 0.874, 5.613], ["Cu", 7.202, 0.443, 5.669], ["Cu", 2.971, 4.967, 5.929], ["Cu", 6.18, 8.011, 5.931], ["Cu", 2.3, 1.334, 6.33], ["Cu", 9.725, 8.711, 6.509], ["Cu", 6.648, 5.657, 6.587], ["Cu", 8.97, 1.836, 6.641], ["Cu", 9.901, 5.989, 6.656], ["Cu", 6.708, 2.736, 6.706], ["Cu", 4.123, 9.118, 6.854], ["Cu", 4.411, 6.631, 7.157], ["Cu", 1.265, 3.635, 7.177], ["Cu", 7.553, 9.78, 7.336], ["Cu", 4.72, 4.161, 7.589], ["Cu", 2.07, 10.183, 7.73], ["Cu", 7.954, 7.304, 7.734], ["Cu", 4.951, 1.666, 7.772], ["Cu", 8.239, 4.494, 7.943], ["Cu", 2.28, 7.691, 8.057], ["Cu", 2.627, 5.268, 8.369], ["Cu", 3.204, 0.195, 8.372], ["Cu", 5.807, 8.272, 8.5], ["Cu", 2.965, 2.729, 8.555], ["Cu", 7.122, 0.886, 8.612], ["Cu", 6.163, 5.795, 8.894], ["Cu", 9.351, 8.884, 8.999], ["Cu", 6.444, 3.263, 9.067], ["Cu", 1.063, 1.351, 9.139], ["Cu", 9.625, 6.291, 9.213], ["Cu", 3.646, 9.3, 9.448], ["Cu", 0.888, 3.823, 9.526], ["Cu", 4.039, 6.844, 9.688], ["Cu", 7.227, 9.927, 9.864], ["Cu", 4.354, 4.353, 9.979], ["Cu", 4.704, 1.84, 10.098], ["Cu", 7.561, 7.415, 10.161], ["Cu", 7.888, 4.867, 10.396], ["Cu", 10.721, 10.398, 10.403], ["Cu", 8.251, 2.367, 10.405], ["Cu", 1.915, 7.873, 10.59], ["Cu", 2.265, 5.402, 10.849], ["Cu", 2.905, 0.379, 10.884], ["Cu", 2.598, 2.865, 10.995], ["Cu", 5.444, 8.432, 11.027], ["Cu", 5.784, 5.928, 11.315], ["Cu", 6.532, 0.902, 11.407], ["Cu", 6.135, 3.409, 11.487], ["Cu", 8.952, 8.947, 11.519], ["Cu", 9.281, 6.434, 11.733], ["Cu", 0.851, 1.407, 11.911], ["Cu", 9.618, 3.919, 11.945], ["Cu", 3.322, 9.428, 11.995], ["Cu", 3.68, 6.947, 12.184], ["Cu", 4.013, 4.435, 12.417], ["Cu", 6.837, 9.983, 12.436], ["Cu", 4.372, 1.93, 12.501], ["Cu", 7.189, 7.482, 12.64], ["Cu", 7.527, 4.966, 12.872], ["Cu", 7.885, 2.442, 12.954], ["Cu", 10.349, 10.464, 12.971], ["Cu", 10.691, 7.975, 13.101], ["Cu", 1.911, 5.471, 13.319], ["Cu", 2.61, 0.467, 13.452], ["Cu", 2.251, 2.959, 13.459], ["Cu", 5.088, 8.496, 13.55], ["Cu", 5.424, 5.989, 13.776], ["Cu", 5.78, 3.48, 13.95], ["Cu", 6.139, 0.981, 13.97], ["Cu", 8.584, 9.013, 14.031], ["Cu", 8.933, 6.508, 14.219], ["Cu", 9.268, 3.995, 14.418], ["Cu", 0.513, 1.489, 14.471], ["Cu", 2.986, 9.518, 14.518], ["Cu", 3.327, 7.016, 14.671], ["Cu", 3.664, 4.506, 14.884], ["Cu", 4.016, 2.011, 14.98], ["Cu", 6.477, 10.041, 14.986], ["Cu", 6.832, 7.533, 15.123]], "upper_crystal": {"fills_the_heights_above_A": 15.236, "vectors_A": [[9.1162, 0.0, 0.0], [2.1037, 10.5187, 0.0], [0.3506, -2.5011, 0.1192]], "atoms_A": [["Cu", 6.828, 7.529, 15.176]]}}, "notes_on_the_results": {"doubts": ["The host has changed its form, which the added resistance includes. With the guests taken out again, r²SCAN relaxes it to 0.82 eV a repeat above the clean form, where it has 0.206 fΩ m² against the clean form's 0.196."]}, "run_times": ["relaxations of the guest in the boundary's holes, on the learned potential PET-MAD (251 atoms): 1,486 s on 32 vCPUs (AMD EPYC).", "r²SCAN relaxation of the boundary with its guest, in our DFT code (251 atoms): 874 s on 16 vCPUs (AMD EPYC 9755).", "r²SCAN single points of the grains' perfect crystals, in our DFT code, 2 runs (1 atoms): 8 to 14 s each on one H200.", "r²SCAN relaxation of the clean boundary, in our DFT code (249 atoms): 11 s on one H200.", "relaxations of the guest in the perfect crystal's holes, on the learned potential PET-MAD (145 atoms): 203 s on 32 vCPUs (AMD EPYC).", "r²SCAN relaxation of the guest in the perfect crystal, in our DFT code, 3 runs (144 to 145 atoms): 15 to 19 s each on one H200.", "r²SCAN single point of the perfect supercell, in our DFT code (144 atoms): 45 s on 16 vCPUs (AMD EPYC).", "r²SCAN single point of the guest in the perfect crystal, in our DFT code (144 atoms): 100 s on one H200.", "r²SCAN single point of the perfect supercell, in our DFT code (144 atoms): 127 s on one H200.", "PBEsol relaxation of the bulk, in our DFT code (1 atoms): 6 s on 16 vCPUs (AMD EPYC).", "PBEsol single point of the guest in the perfect crystal, in our DFT code (144 atoms): 51 s on one H200.", "PBEsol single point of the perfect supercell, in our DFT code (144 atoms): 35 s on one H200.", "RPBE relaxation of the bulk, in our DFT code (1 atoms): 6 s on 16 vCPUs (AMD EPYC).", "RPBE single point of the guest in the perfect crystal, in our DFT code (144 atoms): 71 s on one H200.", "RPBE single point of the perfect supercell, in our DFT code (144 atoms): 41 s on one H200.", "r²SCAN single point of the bicrystal with its guests, in our DFT code (251 atoms): 120 s on one H100.", "PBEsol single point of the bicrystal with its guests, in our DFT code (251 atoms): 66 s on one H100.", "PBEsol single points of the grains' perfect crystals, in our DFT code (1 atoms): 14 s on one H200.", "RPBE single point of the bicrystal with its guests, in our DFT code (251 atoms): 63 s on one H100.", "RPBE single points of the grains' perfect crystals, in our DFT code (1 atoms): 12 s on one H200.", "r²SCAN single point of the bicrystal, in our DFT code (249 atoms): 128 s on one H200.", "PBEsol single point of the bicrystal, in our DFT code (249 atoms): 43 s on one H200.", "RPBE single point of the bicrystal, in our DFT code (249 atoms): 45 s on one H200.", "r²SCAN transmission in our DFT code, 2 runs (378 to 379 atoms): 277 to 278 s each on one H100.", "PBEsol transmission in our DFT code (379 atoms): 232 s on one H100.", "LAK transmission in our DFT code (379 atoms): 297 s on one H100.", "r²SCAN transmission in our DFT code (378 atoms): 236 s on one H200.", "PBEsol transmission in our DFT code (378 atoms): 226 s on one H200.", "LAK transmission in our DFT code (378 atoms): 264 s on one H200.", "r²SCAN relaxation of the boundary with its guests taken out again, in our DFT code (249 atoms): 350 s on 16 vCPUs (AMD EPYC)."]}